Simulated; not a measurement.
{"formula": "Zr2CoGe2", "space_group": "C2/m", "property": "plasma frequency and Fermi velocity", "method": {"name": "r²SCAN", "program": "The DFT code and BoltzTraP2 26.3.1", "known_error": "In our tests on 28 metals, its plasma frequencies missed the measured ones by 13% in the median and were mostly too high, most of all in the magnets Fe and FeSn, at 1.7 and 2.6 times the measured."}, "notes": ["BoltzTraP2 interpolated the bands from 3660 irreducible k-points. The sums over the Fermi surface are at 300 K, without spin–orbit coupling. The plasma frequency is Drude's, unscreened. All electrons are taken to have one mean free path λ, which isn't calculated. Correlations that make electrons heavier are left out.", "These are the figures of the magnetic order that is given, and can change much with that order.", "The remaining notes are on the crystal's structure and ground state.", "r²SCAN puts the magnetic metals Cr, Fe and Co too low in energy beside many of their compounds, so one that has been made can seem unstable, most of all where that element is among its competing phases.", "r²SCAN can give a metal moments that are too large, or that the real one lacks, and can choose the wrong order."], "structure": {"cell": {"a": 9.978, "b": 3.997, "c": 9.621, "beta": 118.28}, "sites": [["Zr", "4i", -0.0026, 0, 0.1716], ["Zr", "4i", 0.1853, 0, 0.5995], ["Co", "4i", 0.2779, 0, 0.1293], ["Ge", "4i", 0.352, 0, 0.925], ["Ge", "4i", 0.4816, 0, 0.6247]], "relaxed_in": "r²SCAN", "starting_structure": "a calculated one, made by putting other elements into a structure from the Materials Project or the Crystallography Open Database and relaxing it with the learned potential PET-OMat"}, "values": {"plasma_frequency_eV": 1.53, "rms_fermi_velocity_1e5_m_per_s": 2.15, "resistivity_times_mean_free_path_1e-16_ohm_m2": 48.7, "lowest_plasma_frequency_eV": 1.39, "highest_plasma_frequency_eV": 1.73, "resistivity_times_mean_free_path_along_best_axis_1e-16_ohm_m2": 41.3, "resistivity_times_mean_free_path_along_worst_axis_1e-16_ohm_m2": 56.2}, "ground_state": {"method": "r²SCAN", "program": "dft", "energy_above_hull_meV_per_atom": 3, "magnetic_order": "antiferromagnetic"}, "notes_on_the_results": {"notes": ["The plasma frequency is 1.73 eV at 8° from a, 1.46 along b and 1.39 at 8° from the normal to the ab plane, with a root mean square of 1.53. On their own k-mesh, these sums have 0.33 states per eV and atom at the Fermi level.", "The resistivity times λ is 41.3 × 10⁻¹⁶ Ω m² at 7° from a, 51.0 along b and 56.2 at 7° from the normal to the ab plane, with a harmonic mean of 48.7."]}, "run_times": {"this_property": ["r²SCAN single point with band energies, 18 runs (20 atoms, 270 k-points, spin-polarised): from 71 s (bands at 72 k-points) to 3.3 min (bands at 430 k-points) on 16 vCPUs (AMD EPYC), summing to 48 min.", "BoltzTraP2, band interpolation and Boltzmann transport, 4 runs (20 atoms, 16 bands): from 5 s (72 irreducible k-points) to 12 s (1,288 irreducible k-points) on 4 vCPUs (AMD EPYC), summing to 29 s.", "BoltzTraP2, band interpolation and Boltzmann transport (20 atoms, 16 bands, 3,660 irreducible k-points): 1.9 min on 32 vCPUs (Intel Xeon).", "Together these used 14 vCPU-hours."]}}